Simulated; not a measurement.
{"reaction": "MoCpEt(CO)3 + SiH4 → MoCpH(CO)3 + SiH3Et", "what": "Exchange of Et in tricarbonyl(cyclopentadienyl)(ethyl)molybdenum with SiH4, giving the hydride and SiH3–Et, in the gas", "ligands": {"Cp": "cyclopentadienyl", "Et": "ethyl", "CO": "carbonyl"}, "about": "Each species is calculated as one uncharged molecule in vacuum, in its lowest form found, whatever its form in a real solid, liquid or vapour. Molecules are chosen to fill series, and some have never been made.", "series": ["Exchange of Et in MoCpEt(CO)3 with a co-reactant, in the gas"], "method": {"program": "The DFT code, in Gaussian basis sets, with all electrons and scalar relativity (X2C).", "structures": "Shapes, conformers and spins were searched with the learned potential OrbMol-v2. The lowest few of each spin were then relaxed in PBE0-D3(BJ), which also gave the harmonic vibrations. That used x2c-TZVPPall on C and H, and the energies' basis on other atoms.", "energies": "Single points on those structures, each with a search for lower electronic states, in x2c-TZVPPall (quadruple zeta from K on) with added diffuse functions, and with no counterpoise correction. Open shells are unrestricted, and so is a singlet where that lowers it. Each species has the spin that is lowest in ωB97M-V, which is the main method. ωB97M(2) is a double hybrid. Its second-order term can fail badly for a partly filled d shell, above all in the first row.", "CCSD(T)": "On restricted Hartree–Fock orbitals, in x2c-TZVPPall, plus MP2's change on going to x2c-QZVPPall with added diffuse functions. Hf to Hg instead have cc-pwCVTZ-PP and cc-pwCVQZ-PP, with core potentials. The valence is correlated, with any shells just under it, and the rest is frozen. It isn't extrapolated to a complete basis.", "thermal_terms": "An ideal gas at 1 bar, of rigid rotors with PBE0-D3(BJ)'s unscaled harmonic vibrations. The entropy of modes under about 100 cm⁻¹ is damped by Grimme's formula. Only one conformer counts, so entropies and free energies of floppy molecules are rough. All the methods share these terms, and the spin–orbit shift.", "charges_and_bond_orders": "Intrinsic charges and spin populations come from the DFT code's own form of intrinsic atomic orbitals, and bond orders are Wiberg–Mayer indices in similar orbitals.", "spin_orbit_coupling": "Its shift is that of self-consistent two-component PBE0, in a triple-zeta basis with spin–orbit core potentials on heavy atoms. A light degenerate radical has its first-order lowering instead, and a free F, Cl or Br atom has its hydride's shift plus that lowering (an atom's from the DFT code's built-in PBE atom)."}, "check_against_measurements": "This reaction counts as unchecked, as the check had too few cases like it. On 30 measured exchange enthalpies (nearly all the mean, per ligand, of replacing all of a centre's halides, methyls or hydrides with HF or water), ωB97M-V is off by a mean of 5 kJ/mol (11%), and passes the marks that were set beforehand.", "check_of_the_search": "Of 139 random reactions that were searched again, with 2.5 times the effort and other random starts, 0 of 263 species and 2 of 32 saddles came out over 4 kJ/mol lower. The largest fall in a barrier was 41 kJ/mol (13%). The reaction enthalpies moved by a mean of 0.1 kJ/mol (0.04%). That leaves out 1 whose repeat hadn't ended.", "products_less_reactants": {"enthalpy_at_298_K_kJ_per_mol": {"ωB97M-V": -77.1, "PBE0-D3(BJ)": -79.4, "r²SCAN-D4": -72.0, "ωB97M(2)": -69.1, "CCSD(T)": -66.9}, "agreement": "The 5 values agree on its sign. They span 13 kJ/mol, or 16% of ωB97M-V's.", "its_parts_kJ_per_mol": {"ωB97M-V electronic energy": -75.6, "spin–orbit shift": 0.0, "PBE0-D3(BJ) zero-point energy": 0.6, "heating to 298 K": -2.1}, "PBE0-D3(BJ)_entropy_at_298_K_J_per_mol_K": 47, "ωB97M-V_Gibbs_energy_at_1_bar_kJ_per_mol": {"298 K": -91, "500 K": -101, "700 K": -111}, "D3(BJ)_dispersion's_part_of_PBE0's_value_kJ_per_mol": 10.6}, "barrier": {"path": "One step, in the reactant's spin, in which one molecule of silane passes a hydrogen to the centre and takes the ligand, through a four-membered ring. No other mechanism was searched, and one may be faster. Oxidative addition followed by reductive elimination, a common path on a centre with d electrons to spare, wasn't searched.", "search": "It's the lowest found in 40 tries with the learned potential OrbMol-v2, refined in PBE0-D3(BJ). Only the potential's own saddle, which lies close by, was followed downhill to both sides.", "check_against_measurements": "This kind of step is unchecked, as the check had no such case. A check on 9 measured activation energies (of β-hydride elimination from alkyls of B, Al and Ga, and of the decay of SiH4, Si2H6 and GeH4) missed its marks, as only 5 gave a saddle in PBE0. With ωB97M-V added for such saddles, 9 of the same cases give one, and ωB97M-V is off by a mean of 10 kJ/mol (6.3%), and most on Si2H6, whose saddle lies under its products. Its changes between like molecules are 83% off, and too few are clear for a verdict.", "from_the_separate_reactants_to_the_saddle_without_tunnelling": {"enthalpy_at_298_K_kJ_per_mol": {"ωB97M-V": 279.1, "PBE0-D3(BJ)": 257.7, "r²SCAN-D4": 258.5, "ωB97M(2)": 279.3, "CCSD(T)": 275.9}, "agreement": "The 5 values agree on its sign. They span 22 kJ/mol, or 8% of ωB97M-V's.", "its_parts_kJ_per_mol": {"ωB97M-V electronic energy": 280.4, "spin–orbit shift": -0.1, "PBE0-D3(BJ) zero-point energy": 0.7, "heating to 298 K": -1.9}, "PBE0-D3(BJ)_entropy_at_298_K_J_per_mol_K": -141, "ωB97M-V_Gibbs_energy_at_1_bar_kJ_per_mol": {"298 K": 321, "500 K": 351, "700 K": 380}, "D3(BJ)_dispersion's_part_of_PBE0's_value_kJ_per_mol": -25.2}, "saddle_in_PBE0-D3(BJ)": {"imaginary_wavenumber_cm⁻¹": 275, "breaking": [{"bond": "Si–H", "length_Å": 1.745, "order": 0.35}, {"bond": "Mo–C", "length_Å": 2.495, "order": 0.28}], "forming": [{"bond": "Mo–H", "length_Å": 1.779, "order": 0.38}, {"bond": "C–Si", "length_Å": 2.146, "order": 0.58}], "moving_hydrogen's_intrinsic_charge_e": -0.14, "centre's_intrinsic_charge_e": 0.52, "atoms_Å": "Mo 0.000 0.000 0.000; C -0.553 -2.400 1.762; C -1.633 -1.599 1.910; C -2.037 -1.134 0.582; C -1.300 -1.896 -0.369; C -0.264 -2.509 0.335; H 0.049 -2.824 2.551; H -2.057 -1.244 2.837; H -2.955 -0.605 0.373; H -1.509 -1.984 -1.422; H 0.489 -3.149 -0.102; C 3.270 0.348 1.047; C 1.976 -0.312 1.491; H 3.364 1.363 1.436; H 4.137 -0.215 1.402; H 3.341 0.404 -0.039; H 1.830 -1.250 0.951; H 2.041 -0.672 2.524; C 1.215 -0.451 -1.563; O 1.872 -0.672 -2.468; C 0.470 1.960 -0.101; O 0.674 3.060 -0.326; C -1.108 0.671 -1.465; O -1.709 1.108 -2.339; Si 0.645 1.027 2.509; H -0.719 0.546 1.533; H 0.160 0.175 3.632; H -0.181 2.281 2.510; H 1.935 1.643 2.964"}}, "rates": {"method": "Transition-state theory for this one path, with no tunnelling or recrossing, for a free precursor molecule in 100 Pa of the co-reactant. It's capped where the step or its reverse would outrun the collisions of hard spheres 5 Å across. Oxidative addition followed by reductive elimination, a common path on a centre with d electrons to spare, wasn't searched. It's the forward rate alone, in the high-pressure limit, so a small molecule at a reactor's pressure can be far slower, and a surface far faster. The rates aren't checked against measurements, and an error of 10 kJ/mol changes one 8-fold at 300 °C. The methods share their entropies, whose error can be tenfold too, and isn't in the spread.", "200 °C": {"log10_of_the_rate_per_s": {"ωB97M-V": -28.3, "PBE0-D3(BJ)": -25.9, "r²SCAN-D4": -26.0, "ωB97M(2)": -28.3, "CCSD(T)": -28.0}, "spread_across_methods_in_powers_of_ten": 2.4, "in_ωB97M-V": {"set_by": "the saddle", "ΔH_kJ_per_mol": 280, "log10_of_the_prefactor_of_exp(−ΔH/RT)_per_s": 2.6}}, "300 °C": {"log10_of_the_rate_per_s": {"ωB97M-V": -22.9, "PBE0-D3(BJ)": -20.9, "r²SCAN-D4": -21.0, "ωB97M(2)": -22.9, "CCSD(T)": -22.6}, "spread_across_methods_in_powers_of_ten": 2.0, "in_ωB97M-V": {"set_by": "the saddle", "ΔH_kJ_per_mol": 281, "log10_of_the_prefactor_of_exp(−ΔH/RT)_per_s": 2.7}}, "400 °C": {"log10_of_the_rate_per_s": {"ωB97M-V": -19.0, "PBE0-D3(BJ)": -17.4, "r²SCAN-D4": -17.4, "ωB97M(2)": -19.1, "CCSD(T)": -18.8}, "spread_across_methods_in_powers_of_ten": 1.7, "in_ωB97M-V": {"set_by": "the saddle", "ΔH_kJ_per_mol": 282, "log10_of_the_prefactor_of_exp(−ΔH/RT)_per_s": 2.8}}}, "species": [{"species": "MoCpEt(CO)3", "name": "tricarbonyl(cyclopentadienyl)(ethyl)molybdenum", "formula": "C10H10MoO3", "spin": "singlet", "spins_tried": ["singlet", "triplet", "quintet"], "starts_relaxed": {"by the learned potential": 46, "by DFT, until clearly higher": 9}, "in_PBE0-D3(BJ)": {"bonds_to_the_centre": [{"ligand": "Cp", "count": 1, "binds": "by 5 of its 5 possible donor atoms", "distances_Å": {"Mo–C": [2.323, 2.323, 2.357, 2.357, 2.377]}, "sum_of_those_bonds'_orders": 1.19, "ligand's_intrinsic_charge_e": -0.24}, {"ligand": "Et", "count": 1, "distances_Å": {"Mo–C": 2.333}, "bond_order": 0.6, "relaxed_force_constant_N_per_m": 120, "ligand's_intrinsic_charge_e": -0.16}, {"ligand": "CO", "count": 3, "distances_Å": {"Mo–C": 1.968}, "bond_order": 0.99, "relaxed_force_constant_N_per_m": 283, "ligand's_intrinsic_charge_e": -0.06}], "angles_degrees": {"C–Mo–C": [72, 79, 106, 131], "C–Mo–Cp": [111, 119, 126]}, "centre's_charge_e": {"intrinsic": 0.58, "Bader": 1.38}, "dipole_moment_D": 3.92, "highest_filled_level_eV": -6.39, "orbital_gap_eV": 5.13, "zero_point_energy_kJ_per_mol": 462.6, "entropy_at_298_K_J_per_mol_K": 500, "strongest_harmonic_infrared_bands_[cm⁻¹,km/mol]": [[517, 72], [595, 75], [828, 74], [2040, 2048], [2115, 693]], "atoms_Å": "Mo 0.000 0.000 0.000; C -0.529 -1.710 1.564; C -1.496 -0.686 1.688; C -2.196 -0.601 0.458; C -1.653 -1.576 -0.424; C -0.619 -2.259 0.264; H 0.176 -2.006 2.325; H -1.678 -0.088 2.567; H -3.015 0.066 0.241; H -1.987 -1.779 -1.429; H -0.018 -3.064 -0.128; C 3.141 0.905 0.933; C 1.979 -0.016 1.236; H 2.870 1.958 1.022; H 3.961 0.724 1.637; H 3.541 0.753 -0.070; H 2.297 -1.057 1.163; H 1.625 0.148 2.255; C 1.478 -0.340 -1.253; O 2.323 -0.592 -1.984; C 0.274 1.817 0.703; O 0.395 2.864 1.151; C -0.537 1.098 -1.543; O -0.852 1.736 -2.441"}}, {"species": "SiH4", "name": "silane", "formula": "H4Si", "smiles": "[SiH4]", "spin": "singlet"}, {"species": "MoCpH(CO)3", "name": "tricarbonyl(cyclopentadienyl)hydridomolybdenum", "formula": "C8H6MoO3", "spin": "singlet", "spins_tried": ["singlet", "triplet", "quintet"], "starts_relaxed": {"by the learned potential": 38, "by DFT, until clearly higher": 3}, "in_PBE0-D3(BJ)": {"bonds_to_the_centre": [{"ligand": "Cp", "count": 1, "binds": "by 5 of its 5 possible donor atoms", "distances_Å": {"Mo–C": [2.329, 2.334, 2.355, 2.358, 2.377]}, "sum_of_those_bonds'_orders": 1.15, "ligand's_intrinsic_charge_e": -0.25}, {"ligand": "H", "count": 1, "distances_Å": {"Mo–H": 1.7}, "bond_order": 0.58, "relaxed_force_constant_N_per_m": 206, "ligand's_intrinsic_charge_e": -0.04}, {"ligand": "CO", "count": 2, "distances_Å": {"Mo–C": 1.963}, "bond_order": 1.03, "relaxed_force_constant_N_per_m": 302, "ligand's_intrinsic_charge_e": -0.06}, {"ligand": "CO", "count": 1, "distances_Å": {"Mo–C": 1.976}, "bond_order": 1.03, "relaxed_force_constant_N_per_m": 277, "ligand's_intrinsic_charge_e": -0.06}], "angles_degrees": {"C–Mo–C": [80, 104], "C–Mo–Cp": [124, 126], "C–Mo–H": [64, 65, 120], "Cp–Mo–H": [117]}, "centre's_charge_e": {"intrinsic": 0.47, "Bader": 1.33}, "dipole_moment_D": 4.08, "highest_filled_level_eV": -6.6, "orbital_gap_eV": 5.54, "zero_point_energy_kJ_per_mol": 308.8, "entropy_at_298_K_J_per_mol_K": 453, "strongest_harmonic_infrared_bands_[cm⁻¹,km/mol]": [[598, 46], [691, 48], [827, 51], [2051, 2179], [2126, 740]], "atoms_Å": "Mo 0.000 0.000 0.000; C 1.655 1.348 0.942; C 0.992 0.700 2.018; C 1.233 -0.688 1.913; C 2.035 -0.909 0.769; C 2.297 0.348 0.166; H 1.689 2.411 0.764; H 0.416 1.184 2.790; H 0.863 -1.447 2.584; H 2.391 -1.866 0.421; H 2.902 0.514 -0.711; H 0.048 -1.159 -1.243; C -0.200 0.723 -1.814; O -0.280 1.140 -2.878; C -1.625 1.097 0.245; O -2.571 1.728 0.379; C -1.356 -1.423 0.094; O -2.114 -2.279 0.153"}}, {"species": "SiH3Et", "name": "ethylsilane", "formula": "C2H8Si", "spin": "singlet", "starts_relaxed": {"by the learned potential": 16, "by DFT, until clearly higher": 1}, "in_PBE0-D3(BJ)": {"bonds_to_the_centre": [{"ligand": "H", "count": 3, "distances_Å": {"Si–H": 1.488}, "bond_order": 0.96, "relaxed_force_constant_N_per_m": 279, "ligand's_intrinsic_charge_e": -0.12}, {"ligand": "Et", "count": 1, "distances_Å": {"Si–C": 1.876}, "bond_order": 0.94, "relaxed_force_constant_N_per_m": 280, "ligand's_intrinsic_charge_e": -0.25}], "angles_degrees": {"C–Si–H": [110, 111], "H–Si–H": [108]}, "centre's_charge_e": {"intrinsic": 0.64, "Bader": 2.71}, "dipole_moment_D": 0.91, "highest_filled_level_eV": -8.52, "orbital_gap_eV": 8.33, "zero_point_energy_kJ_per_mol": 235.7, "entropy_at_298_K_J_per_mol_K": 298, "strongest_harmonic_infrared_bands_[cm⁻¹,km/mol]": [[927, 214], [947, 87], [2207, 324], [3044, 42], [3115, 53]], "atoms_Å": "Si 0.000 0.000 0.000; H -0.022 -1.481 0.143; H -0.928 0.381 -1.100; H 1.374 0.415 -0.393; C -0.495 2.368 1.500; C -0.503 0.845 1.597; H 0.498 2.746 1.245; H -0.791 2.833 2.443; H -1.184 2.722 0.729; H -1.497 0.484 1.876; H 0.174 0.509 2.389"}}], "run_times": ["search over shapes, conformers and spins, with the learned potential OrbMol-v2, 4 runs (5 to 24 atoms): 10 to 305 s each on 4 vCPUs (AMD EPYC).", "PBE0-D3(BJ) relaxations and vibrations, in the DFT code (24 atoms): 1,159 s on 16 vCPUs (AMD EPYC).", "single points in four functionals, with PBE0's charges and bond orders, in the DFT code, 2 runs (24 to 29 atoms): 148 to 410 s each on 16 vCPUs (AMD EPYC).", "PBE0-D3(BJ) relaxations and vibrations, in the DFT code, 2 runs (5 to 11 atoms): 10 to 15 s each on 4 vCPUs (AMD EPYC).", "single points in four functionals, with PBE0's charges and bond orders, in the DFT code, 2 runs (5 to 11 atoms): 12 to 21 s each on 4 vCPUs (AMD EPYC).", "PBE0-D3(BJ) relaxations and vibrations, in the DFT code (18 atoms): 489 s on 8 vCPUs (AMD EPYC).", "single points in four functionals, with PBE0's charges and bond orders, in the DFT code (18 atoms): 162 s on 8 vCPUs (AMD EPYC).", "PBE0 single points without and with spin–orbit coupling, in the DFT code, 2 runs (18 to 24 atoms): 15 to 22 s each on 8 vCPUs (AMD EPYC).", "CCSD(T) in a triple-zeta basis, and MP2 in a quadruple-zeta one, in the DFT code, 2 runs (24 to 29 atoms): 54 to 125 s each on one H200.", "PBE0 single points without and with spin–orbit coupling, in the DFT code, 2 runs (5 to 11 atoms): 2 to 4 s each on 4 vCPUs (AMD EPYC).", "CCSD(T) in a triple-zeta basis, and MP2 in a quadruple-zeta one, in the DFT code (5 atoms): 5 s on 4 vCPUs (AMD EPYC).", "CCSD(T) in a triple-zeta basis, and MP2 in a quadruple-zeta one, in the DFT code (18 atoms): 23 s on one H100.", "CCSD(T) in a triple-zeta basis, and MP2 in a quadruple-zeta one, in the DFT code (11 atoms): 12 s on 8 vCPUs (AMD EPYC).", "search for the saddle point, with the learned potential OrbMol-v2 (29 atoms): 690 s on 4 vCPUs (Intel Xeon).", "PBE0-D3(BJ) saddle search and vibrations, in the DFT code (29 atoms): 271 s on 16 vCPUs (AMD EPYC).", "PBE0 single points without and with spin–orbit coupling, in the DFT code (29 atoms): 25 s on 16 vCPUs (AMD EPYC)."]}